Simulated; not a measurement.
{"formula": "C14H10Cl2N2", "space_group": "P2_1/c", "property": "relaxed structure and formation energy", "method": {"name": "r²SCAN+rVV10", "program": "dft", "known_error": "On molecular and organic crystals with hydrogen in our tests, none with a Hubbard U, it put 14 formation energies 0.1 eV per atom below their measured enthalpies, and made volumes 5% too small, on average. Its competing phases and elements may have used any of our builds. Put on one zero, their energies agreed within 0.13 meV per atom in nine of ten, but about one magnetic run in fifty ended in another state."}, "notes": ["The hull is built from a list of measured and predicted phases of these elements, in the same method. Most of those were relaxed by a learned potential and then loosely by DFT, which in a few left the potential's cell as it was.", "The formation energy leaves out zero-point energy, which matters with so much hydrogen.", "The cohesive energy is relative to free atoms, and not to free molecules.", "An organic compound can lie far above the hull and still keep, since its bonds change only over high barriers.", "The groups are judged by their atoms' distances, and leave out bonds to metals.", "A label such as C1 counts that element's sites, in the structure's order.", "The formation energy is relative to graphite, H₂ molecules, N₂ molecules and Cl₂ molecules.", "Our list of phases has no other structure of this formula, so none was compared.", "In a crystal of molecules, the gap in r²SCAN+rVV10 was typically 35 to 45% narrower than by G₀W₀ in our tests."], "values": {"formation_energy_eV_per_atom": 0.024, "energy_above_hull_meV_per_atom": 350, "cohesive_energy_eV_per_atom": 5.1, "band_gap_eV": 2.39, "gap_is_direct": false, "least_direct_gap_eV": 2.54, "density_g_per_cm3": 1.55, "volume_Å3_per_atom": 10.6, "magnetic_order": "none", "covalent_groups_of_non_metals_per_formula_unit": {"C14H10Cl2N2": 1}, "dimensions_of_bonding": 0, "is_polar": false, "nearest_neighbours_Å": {"C–H": 1.08, "C–N": 1.29, "C–C": 1.38, "C–Cl": 1.74}, "neighbours": {"C1": "1 H at 1.09 Å, 1 N at 1.29 Å and 1 C at 1.45 Å (N–C–C 121°)", "C2, C4, C5 and C7": "1 H at 1.08 Å and 2 C at 1.38 to 1.40 Å (C–C–C 118 to 121°)", "C3": "3 C (2 at 1.40 and 1 at 1.45 Å)", "C6": "2 C at 1.39 Å (122° apart) and 1 Cl at 1.74 Å", "H1, H2, H3, H4 and H5": "1 C at 1.08 to 1.09 Å", "N": "1 C at 1.29 Å and 1 N at 1.38 Å (C–N–N 113°)", "Cl": "1 C at 1.74 Å"}, "lowest_mixture_of_other_formulas": [{"formula": "C", "share_of_atoms": 0.482}, {"formula": "NH4Cl", "space_group": "P-43m", "share_of_atoms": 0.429, "formation_energy_eV_per_atom": -0.706, "structure_is_from": "the Materials Project"}, {"formula": "CH4", "space_group": "I-43m", "share_of_atoms": 0.089, "formation_energy_eV_per_atom": -0.258, "structure_is_from": "the Materials Project"}], "energy_above_that_mixture_meV_per_atom": 350}, "structure": {"cell": {"a": 3.797, "b": 6.941, "c": 22.546, "beta": 92.04}, "sites": [["C", "4e", 0.0201, 0.1208, 0.4357], ["C", "4e", 0.0082, 0.6742, 0.6537], ["C", "4e", 0.0799, 0.701, 0.5938], ["C", "4e", 0.1025, 0.5044, 0.6825], ["C", "4e", 0.2436, 0.5522, 0.5632], ["C", "4e", 0.2688, 0.1389, 0.1509], ["C", "4e", 0.3385, 0.1183, 0.0911], ["H", "4e", 0.0461, 0.4832, 0.7287], ["H", "4e", 0.1252, 0.2135, 0.3223], ["H", "4e", 0.1667, 0.014, 0.4109], ["H", "4e", 0.2914, 0.5736, 0.5166], ["H", "4e", 0.4667, 0.2324, 0.0671], ["N", "4e", 0.061, 0.588, 0.0102], ["Cl", "4e", 0.3979, 0.1509, 0.6876]], "relaxed_in": "r²SCAN+rVV10", "before_relaxation": {"source": "a measured one from the Crystallography Open Database", "space_group": "P2_1/c", "cell": {"a": 3.892, "b": 7, "c": 22.977, "beta": 90.8}, "sites": [["C", "4e", 0.015, 0.1164, 0.4364], ["C", "4e", 0.018, 0.6845, 0.6527], ["C", "4e", 0.0844, 0.7071, 0.5936], ["C", "4e", 0.1125, 0.5186, 0.6818], ["C", "4e", 0.2444, 0.558, 0.5639], ["C", "4e", 0.2734, 0.1253, 0.1511], ["C", "4e", 0.3395, 0.109, 0.0921], ["H", "4e", 0.0675, 0.5039, 0.7221], ["H", "4e", 0.0934, 0.216, 0.3267], ["H", "4e", 0.1378, 0.0208, 0.416], ["H", "4e", 0.2888, 0.5716, 0.5236], ["H", "4e", 0.4473, 0.2099, 0.0716], ["N", "4e", 0.0608, 0.589, 0.0103], ["Cl", "4e", 0.399, 0.1667, 0.6876]]}}, "measured": ["Measured at 173 K: a = 3.892 Å, b = 7.000 Å, c = 22.977 Å and β = 90.80° (Glaser et al., CrystEngComm, 2006; COD 7203295). The relaxed volume is 5.1% smaller. In the measured cell, the relaxed fractional coordinates put every atom but H within 0.12 Å of its measured place, and every H within 0.23 Å. A measured place of H is often rough, above all where it was found with X-rays, which hardly see H and put it too near the atom that it is bonded to."], "notes_on_the_results": {"notes": ["DFT reaches this structure both by itself and after a learned potential has taken the relaxation's first steps. No distortion of lower symmetry was looked for, except any that an order of spins or orbitals brings, so the crystal may be unstable against one.", "Its volume ends 5% smaller than in the measured structure from which it began. The calculation leaves out thermal and zero-point expansion.", "The strongest bonds, judged by their lengths, form separate C₁₄H₁₀N₂Cl₂ groups, and the shortest contact between those is H–H at 2.05 Å. Between atoms other than H it is C–C at 3.37 Å.", "No moments survive from a start with parallel spins.", "The band gap is indirect, from Γ to the zone-boundary point k = (0.5, 0.5, −0.5). The least direct gap lies at a point near k = (0, 0.4, 0). Here k is in the reciprocal axes of the conventional cell."]}, "run_times": {"relaxation_and_ground_state": ["The learned potential PET-MAD, first guess at the structure, which DFT may not use (56 atoms): 29 s on 4 vCPUs (AMD EPYC).", "r²SCAN+rVV10 single point, 2 runs (56 atoms, 18 k-points, spin-polarised): 9 to 12 s each on 16 vCPUs (AMD EPYC).", "r²SCAN+rVV10 relaxation, 5 runs (56 atoms): from 10 s (18 k-points, 2 steps) to 34 s (72 k-points, 2 steps) on 16 vCPUs, summing to 94 s.", "r²SCAN+rVV10 single point with band energies, 2 runs (56 atoms, 18 k-points): 18 s (bands at 33 k-points) and 21 s (bands at 61 k-points) on 16 vCPUs (AMD EPYC).", "Together these used 43 vCPU-minutes."]}}